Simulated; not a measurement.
{"formula": "CaYNi2Ge4", "space_group": "Amm2", "property": "relaxed structure and formation energy", "method": {"name": "r²SCAN", "program": "dft", "known_error": "On alloys and other crystals with few anions or none in our tests, it missed measured formation enthalpies by 0.05 eV per atom and volumes by 1.5% on average. Its competing phases and elements may have used any of our builds. Put on one zero, their energies agreed within 0.13 meV per atom in nine of ten, but about one magnetic run in fifty ended in another state."}, "notes": ["A learned potential took the relaxation's first steps, and DFT finished it. No distortion of lower symmetry was looked for, except any that an order of spins or orbitals brings, so the crystal may be unstable against one.", "The hull is built from a list of measured and predicted phases of these elements, in the same method. Most of those were relaxed by a learned potential and then loosely by DFT, which in a few left the potential's cell as it was.", "In our tests the cohesive energies of 22 transition metals missed by 0.4 eV per atom on average, and a compound carries its elements' errors in proportion.", "The states at the Fermi level are averaged over about 0.1 eV.", "A label such as Ni1 counts that element's sites, in the structure's order.", "Our list of phases has no other structure of this formula, so none was compared."], "structure": {"cell": {"a": 4.069, "b": 4.142, "c": 16.973}, "sites": [["Ca", "2a", 0, 0, 0], ["Y", "2b", 0.5, 0, 0.2183], ["Ni", "2a", 0, 0, 0.7843], ["Ni", "2b", 0.5, 0, 0.4271], ["Ge", "2a", 0, 0, 0.3573], ["Ge", "2a", 0, 0, 0.6501], ["Ge", "2b", 0.5, 0, 0.5643], ["Ge", "2b", 0.5, 0, 0.8565]], "relaxed_in": "r²SCAN", "before_relaxation": {"source": "a calculated one from the Open Quantum Materials Database", "space_group": "Amm2", "cell": {"a": 4.122, "b": 4.175, "c": 17.094}, "sites": [["Ca", "2a", 0, 0, 0], ["Y", "2b", 0.5, 0, 0.2174], ["Ni", "2a", 0, 0, 0.7847], ["Ni", "2b", 0.5, 0, 0.4266], ["Ge", "2a", 0, 0, 0.3572], ["Ge", "2a", 0, 0, 0.6505], ["Ge", "2b", 0.5, 0, 0.5642], ["Ge", "2b", 0.5, 0, 0.8558]]}}, "values": {"formation_energy_eV_per_atom": -0.659, "energy_above_hull_meV_per_atom": 0, "cohesive_energy_eV_per_atom": 4.54, "band_gap_eV": 0.0, "states_at_fermi_level_per_eV_per_atom": 0.34, "unenhanced_sommerfeld_coefficient_mJ_per_K2_per_mol_of_atoms": 0.8, "density_g_per_cm3": 6.23, "volume_Å3_per_atom": 17.88, "magnetic_order": "none", "dimensions_of_bonding": 3, "is_polar": true, "nearest_neighbours_Å": {"Ni–Ge": 2.28, "Ca–Ge": 3.1, "Y–Ni": 3.11}, "neighbours": {"Ca": "10 Ge at 3.10 to 3.28 Å and 4 Ni at 3.16 Å", "Y": "4 Ni at 3.11 Å and 10 Ge (2 at 3.12, 6 at 3.13 and 2 at 3.33 Å)", "Ni1": "5 Ge (1 at 2.28, 2 at 2.38 and 2 at 2.41 Å) and 4 Y at 3.11 Å", "Ni2": "5 Ge (1 at 2.33, 2 at 2.35 and 2 at 2.39 Å) and 4 Ca at 3.16 Å", "Ge1 and Ge4": "4 Ni at 2.35 to 2.41 Å, 4 Ge at 2.90 Å, 2 Y at 3.12 to 3.13 Å and 2 Ca at 3.17 to 3.19 Å [distorted cuboctahedron]", "Ge2": "1 Ni at 2.28 Å, 2 Ge at 2.50 Å, 4 Y at 3.13 Å and 2 Ca at 3.28 Å", "Ge3": "1 Ni at 2.33 Å, 2 Ge at 2.50 Å, 4 Ca at 3.10 Å and 2 Y at 3.33 Å"}, "shortest_distances_of_other_pairs_Å": {"Ni–Ni": 3.78}, "lowest_mixture_of_other_formulas": [{"formula": "YNi2Ge2", "space_group": "I4/mmm", "share_of_atoms": 0.625, "formation_energy_eV_per_atom": -0.717, "structure_is_from": "the Materials Project"}, {"formula": "CaGe2", "space_group": "R-3m", "share_of_atoms": 0.375, "formation_energy_eV_per_atom": -0.56, "structure_is_from": "the Materials Project"}], "energy_above_that_mixture_meV_per_atom": -1}, "notes_on_the_results": {"notes": ["The formation energy is relative to fcc Ca, hcp Y (ferromagnetic in r²SCAN, unlike the real metal; the moments lower that metal by about 40 meV per Y atom), ferromagnetic fcc Ni and diamond Ge.", "The relaxed crystal is itself among the listed phases, one from OQMD.", "No lower state came from starting with parallel or opposed spins."]}, "run_times": {"relaxation_and_ground_state": ["The learned potential PET-OMat, first guess at the structure, which DFT may not use (8 atoms): 12 s on 4 vCPUs (AMD EPYC).", "r²SCAN single point, 8 runs (8 atoms): from 16 s (288 k-points, light settings) to 39 s (576 k-points) on 4 vCPUs (AMD EPYC), summing to 3.6 min.", "r²SCAN single point, 4 runs (16 atoms, spin-polarised, light settings): from 18 s (140 k-points) to 49 s (144 k-points) on 16 vCPUs (AMD EPYC), summing to 1.9 min.", "r²SCAN relaxation (8 atoms, 270 k-points, 6 steps): 14 s on 16 vCPUs (AMD EPYC).", "r²SCAN single point with band energies (8 atoms, 320 k-points, bands at 258 k-points): 17 s on 16 vCPUs (AMD EPYC).", "Together these used 54 vCPU-minutes."]}}